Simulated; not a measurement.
{"formula": "LaZnAsO", "space_group": "P4/nmm", "property": "self-trapping of a carrier as a small polaron", "of": {"carrier": "electron"}, "method": {"name": "r²SCAN supercell at one k-point, searched from several distortions in PBEsol, with the carrier's self-interaction avoided by taking its energy from an orbital of the distorted, neutral cell and its forces from a run with a twentieth of it", "program": "VASP 6.6.1, with our DFT code for the permittivities", "known_error": "In 34 cases in oxides and halides, of which only three were free holes, it agreed with measurement on whether a carrier traps itself."}, "notes": ["A starting distortion around a single atom was calculated for Zn and La, and for no other element."], "structure": {"origin_choice": 2, "cell": {"a": 4.09, "c": 9.109}, "sites": [["La", "2c", 0.25, 0.25, 0.3662], ["Zn", "2a", 0.75, 0.25, 0], ["As", "2c", 0.25, 0.25, 0.8314], ["O", "2b", 0.75, 0.25, 0.5]], "relaxed_in": "r²SCAN", "starting_structure": "a calculated one from the Materials Project"}, "values": {"trapping_energy_eV": 0.0}, "ground_state": {"method": "r²SCAN", "program": "our DFT code", "energy_above_hull_meV_per_atom": 0, "magnetic_order": "none"}, "notes_on_the_results": {"notes": ["The supercell has 64 atoms, and its images lie 11.6 Å apart. In that cell, at one mean-value k-point, away from Γ, VASP relaxed three starting distortions with PBEsol, in which none bound the electron, and then the likeliest of them with r²SCAN. In r²SCAN, at that k-point, the undistorted cell's lowest empty orbital is 62% on Zn, 24% on La and 11% on As, counting only what lies within spheres about the atoms, which would miss much of it if it is s-like.", "No self-trapped electron was found. From the likeliest starting structure it spread too far to count as localised in both functionals, even when the forces that it exerts on the atoms were artificially increased. So the trapping energy is given as 0. A large polaron, wider than the cell, isn't ruled out.", "The remaining notes are on the crystal's structure and ground state.", "At its size, the gap in r²SCAN is typically 20 to 40% too narrow, by our tests, and can be under half the real one."]}, "run_times": {"this_property": ["Our DFT code, r²SCAN single point (8 atoms, 64 k-points): 7 s on 4 vCPUs (AMD EPYC).", "Our DFT code, r²SCAN DFPT Γ-point phonons, permittivity and Born charges with their ground state (8 atoms, 144 k-points, 1,152-point k-mesh for the density and further k-points of its own for the field's response): 57 s on 16 vCPUs (AMD EPYC)."]}}